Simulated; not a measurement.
{"formula": "K2CdSn", "space_group": "Cmcm", "property": "phonon spectrum", "method": {"name": "harmonic phonons by finite displacements in r²SCAN", "program": "The DFT code for the forces and phonopy 4.13 for the interpolation, with our own scripts for the force constants and sums", "known_error": "In our tests of r²SCAN on insulators without moments, the highest optical frequency at Γ, without any longitudinal shift, was typically 1.3% from the measured one (91 crystals) and the entropy at 298 K 1.2% (62), with nine in ten within about 6 and 4%, but one soft polar mode was 30% too low."}, "notes": ["The force constants are from frozen waves at 6 distinct wavevectors, on a superlattice that is at least 12 Å across.", "The sums over the modes are given whether or not the crystal survives to each temperature, and leave out anharmonicity and thermal expansion.", "An instability between the calculated wavevectors could be missed, as could a weak one to a uniform strain.", "The Debye temperature is that of a Debye spectrum with the same mean frequency, and can lie far from the usual one, which rests on the sound waves.", "The dispersion's lines are in the reciprocal axes of the conventional cell, and run from Γ up to the wave that doubles the primitive cell. A point with * is interpolated, which is least sure for the lowest branches, and can make a real mode imaginary. Without the LO–TO splitting, its longitudinal modes may be too low at ζ = 0, and any interpolated point is less sure.", "Wavevectors q are in the reciprocal axes of the conventional cell.", "The values leave out spin–orbit coupling.", "The remaining notes are on the crystal's structure and ground state.", "The crystal's relaxation began in space group Ama2 with 8 atoms in the primitive cell, and ended within 0.03 Å of the higher symmetry of space group Cmcm."], "caution": "Some of these results are doubtful; see the notes after them.", "structure": {"cell": {"a": 10.928, "b": 8.58, "c": 6.457}, "sites": [["K", "8g", 0.172, 0.3567, 0.25], ["Cd", "4a", 0, 0, 0], ["Sn", "4c", 0, 0.7364, 0.25]], "relaxed_in": "r²SCAN", "starting_structure": "a calculated one from the Materials Project"}, "values": {"has_imaginary_modes": false, "highest_frequency_cm-1": 192, "optical_frequencies_at_gamma_cm-1": [48, 52, 53, 56, 70, 71, 72, 79, 81, 84, 86, 93, 94, 99, 100, 106, 111, 118, 131, 151, 189], "frequencies_at_zone_boundary_cm-1": {"q = (1, 0, 0)": [29, 31, 33, 48, 50, 54, 56, 60, 67, 73, 74, 77, 89, 90, 92, 96, 96, 107, 111, 112, 122, 128, 153, 190], "q = (0, 0, 1/2)": [33, 33, 45, 45, 54, 54, 55, 55, 64, 64, 74, 74, 85, 85, 90, 90, 113, 113, 113, 113, 116, 116, 178, 178], "q = (1/2, 1/2, 0)": [33, 36, 43, 47, 48, 56, 62, 64, 67, 68, 70, 74, 82, 84, 95, 99, 100, 105, 107, 112, 120, 128, 152, 192], "q = (1/2, 1/2, 1/2)": [38, 38, 43, 43, 55, 55, 62, 62, 66, 66, 72, 72, 79, 79, 93, 93, 106, 106, 111, 111, 125, 125, 176, 176], "q = (1, 0, 1/2)": [44, 44, 49, 49, 56, 56, 58, 58, 69, 69, 69, 69, 81, 81, 98, 98, 101, 101, 113, 113, 118, 118, 174, 174]}, "dispersion_cm-1": {"(ζ, 0, 0)": {"ζ = 0": [0, 0, 0, 48, 52, 53, 56, 70, 71, 72, 79, 81, 84, 85, 93, 94, 99, 100, 106, 111, 118, 131, 151, 189], "ζ = 1/4*": [10, 11, 23, 48, 53, 53, 58, 67, 68, 73, 79, 79, 83, 86, 95, 95, 96, 99, 109, 114, 117, 131, 152, 190], "ζ = 1/2*": [19, 20, 40, 48, 48, 54, 63, 64, 66, 73, 75, 80, 81, 88, 93, 94, 98, 100, 112, 116, 118, 130, 152, 190], "ζ = 3/4*": [26, 28, 38, 48, 48, 54, 59, 62, 67, 73, 74, 78, 85, 89, 93, 93, 98, 104, 112, 113, 121, 129, 152, 190], "ζ = 1": [29, 31, 33, 48, 50, 54, 56, 60, 67, 73, 74, 77, 89, 90, 92, 96, 96, 107, 111, 112, 122, 128, 153, 190]}, "(0, ζ, 0)": {"ζ = 0": [0, 0, 0, 48, 52, 53, 56, 70, 71, 72, 79, 81, 84, 85, 93, 94, 99, 100, 106, 111, 118, 131, 151, 189], "ζ = 1/4*": [6, 20, 28, 48, 51, 54, 57, 68, 69, 70, 74, 75, 87, 91, 95, 96, 96, 102, 107, 115, 116, 129, 152, 191], "ζ = 1/2*": [18, 33, 42, 47, 49, 56, 59, 64, 65, 70, 72, 73, 87, 88, 93, 101, 102, 103, 108, 110, 119, 128, 152, 192], "ζ = 3/4*": [29, 34, 36, 47, 49, 55, 58, 60, 70, 70, 73, 77, 86, 87, 96, 97, 99, 106, 109, 111, 121, 128, 152, 191], "ζ = 1": [29, 31, 33, 48, 50, 54, 56, 60, 67, 73, 74, 77, 89, 90, 92, 96, 96, 107, 111, 112, 122, 128, 153, 190]}, "(0, 0, ζ)": {"ζ = 0": [0, 0, 0, 48, 52, 53, 56, 70, 71, 72, 79, 81, 84, 85, 93, 94, 99, 100, 106, 111, 118, 131, 151, 189], "ζ = 1/8*": [9, 13, 17, 47, 53, 54, 55, 69, 70, 71, 78, 80, 81, 83, 93, 96, 102, 103, 107, 112, 116, 129, 155, 189], "ζ = 1/4*": [18, 25, 32, 44, 54, 54, 55, 65, 67, 73, 74, 76, 80, 81, 92, 103, 106, 108, 108, 113, 113, 124, 163, 187], "ζ = 3/8*": [26, 37, 39, 44, 53, 54, 55, 60, 64, 68, 75, 75, 82, 83, 89, 100, 109, 111, 112, 114, 114, 119, 171, 183], "ζ = 1/2": [33, 33, 45, 45, 54, 54, 55, 55, 64, 64, 74, 74, 85, 85, 90, 90, 113, 113, 113, 113, 116, 116, 178, 178]}}, "density_of_states": {"bin_width_cm-1": 10, "percent_of_modes": [0, 1, 2, 7, 7, 11, 13, 10, 8, 9, 10, 8, 6, 0, 0, 2, 2, 1, 3, 1]}, "mean_frequency_cm-1": 85, "mean_frequency_by_element_cm-1": {"K": 87, "Cd": 78, "Sn": 86}, "debye_temperature_of_the_mean_frequency_K": 163, "widest_gap_cm-1": 20, "branch_groups": [{"branches": 22, "range_cm-1": [0, 131], "kinetic_energy_percent": {"K": 54, "Sn": 24, "Cd": 22}}, {"branches": 2, "range_cm-1": [151, 192], "kinetic_energy_percent": {"Cd": 62, "Sn": 36}}], "zero_point_energy_meV_per_atom": 15.8, "vibrational_free_energy_meV_per_atom": {"50 K": 14, "100 K": 4, "200 K": -30, "298 K": -76, "600 K": -263, "1000 K": -571}, "vibrational_entropy_J_per_K_mol_atoms": {"50 K": 11.1, "100 K": 24.3, "200 K": 40.3, "298 K": 50.0, "600 K": 67.3, "1000 K": 80.0}, "isochoric_heat_capacity_J_per_K_mol_atoms": {"50 K": 15.7, "100 K": 21.7, "200 K": 24.0, "298 K": 24.5, "600 K": 24.8, "1000 K": 24.9}, "isochoric_specific_heat_at_298_K_J_per_g_K": 0.317, "mean_on_site_force_constant_N_per_m": {"K": 19, "Cd": 58, "Sn": 67}, "rms_displacement_along_one_axis_at_298_K_Å": {"K": 0.192, "Cd": 0.168, "Sn": 0.154}, "rms_displacement_along_one_axis_at_0_K_Å": {"K": 0.074, "Cd": 0.052, "Sn": 0.048}, "rms_displacement_by_axis_at_298_K_Å": {"K": {"a": 0.191, "b": 0.197, "c": 0.188}, "Cd": {"a": 0.193, "b": 0.152, "c": 0.156}, "Sn": {"a": 0.175, "b": 0.136, "c": 0.148}}}, "ground_state": {"method": "r²SCAN", "program": "dft", "energy_above_hull_meV_per_atom": 0, "magnetic_order": "none"}, "notes_on_the_results": {"notes": ["With so small a gap the electrons are smeared by 0.15 eV, as a metal's are, which can put some of them across it.", "The band gap in r²SCAN is too small for Born charges, so the LO–TO splitting is left out near Γ, and the top of each band of modes may be too low. So may the highest frequency, and any gap between the bands may be too wide or not be real.", "The zone's boundary is listed only where a wave doubles the cell. The softest mode there has 46% of its kinetic energy on Cd and 45% on Sn, and moves the atoms mostly along b.", "The remaining notes are on the crystal's structure and ground state.", "Learned potentials relaxed some other structures of this formula and put them higher, and DFT didn't calculate them, so one may still be lower.", "In r²SCAN, a gap as narrow as this crystal's is often half the real one, or less."]}, "run_times": {"this_property": ["r²SCAN single point (8 atoms, 288 k-points): 34 s on 4 vCPUs (AMD EPYC).", "r²SCAN single point, 38 runs: from 19 s (8 atoms, 288 k-points) to 58 s (16 atoms, 144 k-points) on 16 vCPUs (AMD EPYC), summing to 26 min.", "phonopy, phonon spectrum and thermal properties from given force constants (8 atoms): 2 s on 4 vCPUs (AMD EPYC).", "phonopy, phonon density of states from given force constants (8 atoms): 2 s on 4 vCPUs (AMD EPYC).", "phonopy, phonon dispersion from given force constants (8 atoms): 2 s on 4 vCPUs (AMD EPYC).", "Together these used 6.9 vCPU-hours."]}}